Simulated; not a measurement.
{"film": "hydrogenated amorphous silicon carbonitride (SiCN:H) with 21% H", "guest": "Pb", "charge": "0", "method": "Plane-wave PAW DFT in our DFT code, at Γ, in fixed periodic cells with one added atom of the guest. Many starts were proposed by a learned potential, and r²SCAN found every structure here, with a cutoff of 330 eV, coarse grids and a held total spin. Energies are single points at those structures, with a free spin and the program's search for lower electronic states, in r²SCAN, r²SCAN+rVV10 and PBEsol at 570 eV, and in HSE06 and DD-PBE0 at 510 eV. (The cutoffs are smooth, and the program's warnings quote their upper ends, 10% higher.) Another method may prefer another site, spin or path than r²SCAN's. DD-PBE0 is PBE0 with 1/ε∞ of exact exchange, here 0.23. A full shell with a wide gap was tested for a magnetic state only in r²SCAN. There is no spin–orbit coupling, and no thermal or zero-point term. A cell's highest filled and lowest empty Kohn–Sham levels are given where they lie at the guest, shifted for its images, which can put them outside the gap.", "cells": "The film is modelled by 5 periodic cells, with no surface, which were chosen from 12 for a low energy and a wide gap. Each was built from chosen groups, with no dangling bond, by Wooten, Winer and Weaire's bond switching on our own rough springs, at a chosen 2.35 g/cm³, so its chemistry is assumed, and a deposited film has more defects. The learned potential PET-MAD-S 1.6 then relaxed each, with or without a brief anneal, and kept whichever of 60 or more local disturbances lowered it, and r²SCAN+rVV10 relaxed it to zero stress. This record uses 2 of them. Once relaxed, the first has one twofold N.", "check_against_measurements": "This film and charge haven't been checked. In the method's main check, which it missed, singly charged ions' barriers in SiO₂ and As₂Se₃ were about a quarter too low. Six looser comparisons were from 56% too low to 31% too high, and four disputed or doubtful measurements were missed by factors of 2 to 9.", "known_errors": "Cells' barriers scatter by a median 21% of their mean. A missed chain leaves a barrier too high, and a missed site too low. Searched twice as hard from another seed, 11 barriers under 2.8 eV moved by a mean of 7% (37% at worst). Higher ones are usually too high: 11 moved by a mean of 12% (39% at worst), mostly downwards. The RPA, at r²SCAN's structures, differed from 113 full shells' barriers by a mean of 4%, and VASP's r²SCAN from 14 barriers by 1%. In cells four times as large, 9 barriers at charge +1 moved by a mean of 1.4%, and 3 other saddles weren't found again. Real films have rarer and deeper traps, and other defects, than a few small cells do.", "film_alone": {"atoms_in_a_cell": {"Si": 46, "N": 32, "C": 26, "H": 28}, "density_g_per_cm3": 2.51, "r²SCAN_permittivity_at_Γ_as_a_median_of_three_cells": {"static": 7.48, "optical": 4.29}, "gap_at_Γ_eV": {"r²SCAN": 3.16, "r²SCAN+rVV10": 3.14, "PBEsol": 2.68, "HSE06": 3.91, "DD-PBE0": 4.5}, "flaws_summed_over_these_cells": {"N with 2 bonds": 1, "C with 5 bonds": 1, "Si with 5 bonds": 1, "N with 4 bonds": 1}}, "definitions": "A cell's barrier is the highest top on the lowest chain of hops found that takes the guest from its lowest site to a site at least 10 Å away, and counts from the lowest site. The search, in r²SCAN, pulled the guest from the low sites in many directions, ran elastic bands between some of them, converged the saddles that mattered, and relaxed to both sides of each. The other methods were run only at the first site and r²SCAN's one or two highest tops, so they can miss their own highest. It's that atom's own barrier, with no field and no other defect. The charge is the whole cell's, and the barrier has no correction for its images. The film's strain energy is that of its atoms as they stand, with the guest taken away, over the untouched film. Its lasting change compares the last site with the first, each emptied and relaxed. Two of the film's atoms count as bonded up to 0.33 Å over their covalent radii's sum, unless both are Si, Ge, B or P and they share two or more N, O or C neighbours. A bond is listed as broken or made only if their distance also changes by over 0.5 Å, and a metal's contacts with metals, Si or Ge aren't listed.", "this_charge's_mean_energy_over_the_stablest_at_mid-gap_eV": {"r²SCAN": 0.0, "HSE06": 0.0}, "methods_spread_percent_of_r²SCAN's": 13, "methods_agree_on_the_cells'_order": true, "rates": {"about": "log₁₀ of the rate a second of such a move, from each method's mean barrier, with an assumed prefactor of 10¹³ a second, no field, and the film and the charge unchanged. An error of 0.2 eV is 1.5 powers of ten at 400 °C.", "100 °C": {"r²SCAN": -26.7, "r²SCAN+rVV10": -26.4, "PBEsol": -21.6, "HSE06": -26.2, "DD-PBE0": -26.3, "r²SCAN's_slowest_and_fastest_cells": [-29.1, -24.3]}, "400 °C": {"r²SCAN": -9.0, "r²SCAN+rVV10": -8.9, "PBEsol": -6.2, "HSE06": -8.7, "DD-PBE0": -8.8, "r²SCAN's_slowest_and_fastest_cells": [-10.3, -7.7]}}, "by_cell": {"cell 1": {"search": "4 paths that a learned potential proposed, 286 pulls (93 of them drawing together atoms of the film that had lost a bond) and 6 bands met 136 sites and 54 converged saddles, in 15,364 force calls, of which the last 7,426 gained little or nothing.", "r²SCAN": {"lowest_site": {"film's_bonds_changed": {"broken": {"Si–C": 3, "Si–N": 4}, "made": {"Si–N": 3, "Si–C": 2}}, "neighbours_Å": "N 2.23, N 2.23, Si 2.62", "guest's_Bader_charge_e": 0.78, "cell's_moment_μB": 0, "highest_filled_level": {"over_the_film's_valence_edge_eV": 1.22, "share_on_the_guest": 0.21}, "film's_strain_energy_eV": 1.51, "atoms_within_3.6_Å_of_the_guest_xyz": "N -1.92 0.97 -0.58; N -0.81 -0.20 2.07; H 1.12 -1.19 -1.87; Si 0.56 2.31 1.09; H 0.49 0.15 -2.81; H 2.13 -1.70 1.16; H 2.61 1.41 0.50; H -1.89 -1.11 -2.15; C 0.89 -0.85 -2.88; N 2.26 1.89 1.31; Si -0.83 -1.80 2.57; H -0.98 -2.77 1.45; H 0.79 -3.34 0.06; H -2.67 -2.10 0.77; Si -0.63 0.88 3.36; H -1.75 -2.68 -1.50; Si -3.12 1.72 0.41"}, "highest_top": {"distance_from_the_lowest_site_Å": 8.9, "film's_bonds_changed_since_then": {"broken": {"Si–H": 1, "Si–N": 1, "C–H": 1}, "made": {"Si–C": 1, "Si–N": 4}}, "neighbours_Å": "H 1.85, H 1.96, N 2.74, Si 2.80", "guest's_Bader_charge_e": 0.6, "cell's_moment_μB": 0, "highest_filled_level": {"over_the_film's_valence_edge_eV": 1.01, "share_on_the_guest": 0.14}, "lowest_empty_level": {"over_the_film's_valence_edge_eV": 3.17, "share_on_the_guest": 0.17}, "film's_strain_energy_eV": 3.46, "atoms_within_3.6_Å_of_the_guest_xyz": "H 1.50 0.24 1.06; H 0.28 1.02 -1.65; H 1.05 2.36 0.24; H 1.94 0.09 -1.77; H 0.21 -0.24 -2.66; N -2.40 0.23 1.30; C 2.29 -1.36 0.63; Si -0.71 -2.13 -1.68; H -2.90 0.21 0.40; N -1.65 -2.66 -0.25; N 0.40 3.12 0.43; H -0.38 0.89 3.10; H 1.24 -0.83 2.96; Si 2.37 -2.16 -0.98; N 0.13 -1.17 -3.14; C 2.60 -0.68 -2.16; H -3.37 -0.55 -0.84; H 2.07 1.89 -2.16; C 0.82 -3.14 -1.47"}, "hops": [{"top_eV": 2.43, "neighbours_at_the_top_Å": "N 2.18, Si 2.60", "next_site_eV": 1.67, "neighbours_there_Å": "N 2.17, Si 2.75", "guest_moves_Å": 2.4, "film's_largest_move_Å": 1.7, "lesser_sites_passed": 1}, {"top_eV": 3.07, "neighbours_at_the_top_Å": "H 2.25, H 2.31, N 2.41, Si 2.72", "next_site_eV": 1.67, "neighbours_there_Å": "H 1.95, H 2.24, H 2.30, Si 2.75", "guest_moves_Å": 4.1, "film's_largest_move_Å": 1.6, "lesser_sites_passed": 5}, {"top_eV": 2.67, "neighbours_at_the_top_Å": "H 1.94, H 2.35, Si 2.60", "next_site_eV": 1.29, "neighbours_there_Å": "H 1.93, H 2.27, Si 2.67", "guest_moves_Å": 1.8, "film's_largest_move_Å": 1.4, "lesser_sites_passed": 1}, {"top_eV": 2.34, "neighbours_at_the_top_Å": "H 2.04, N 2.60, Si 2.96, Si 3.15", "next_site_eV": 1.35, "neighbours_there_Å": "H 2.04, Si 2.93", "guest_moves_Å": 0.2, "film's_largest_move_Å": 2.2, "lesser_sites_passed": 2}, {"top_eV": 3.12, "neighbours_at_the_top_Å": "H 1.85, H 1.96, N 2.74, Si 2.80", "next_site_eV": 0.73, "neighbours_there_Å": "H 1.92, C 2.32", "guest_moves_Å": 2.7, "film's_largest_move_Å": 3.0, "lesser_sites_passed": 2}, {"top_eV": 2.07, "neighbours_at_the_top_Å": "H 1.88, H 2.17, N 2.58", "next_site_eV": 1.63, "neighbours_there_Å": "H 2.12, H 2.31, N 2.47, N 2.69", "guest_moves_Å": 3.4, "film's_largest_move_Å": 5.7, "lesser_sites_passed": 1}], "film's_bonds_changed_at_the_end": {"broken": {"Si–H": 1, "Si–N": 1, "Si–C": 1, "C–H": 1}, "made": {"Si–N": 3, "Si–H": 1}}, "lasting_change_in_the_film_eV": 1.59}}, "cell 2": {"search": "5 paths that a learned potential proposed, 184 pulls and 12 bands met 91 sites and 28 converged saddles, in 9,200 force calls, of which the last 3,772 gained little or nothing.", "r²SCAN": {"lowest_site": {"film's_bonds_changed": {"broken": {"Si–N": 1, "Si–C": 1}}, "neighbours_Å": "H 2.18, C 2.61, Si 2.67", "guest's_Bader_charge_e": 0.7, "cell's_moment_μB": 0, "lowest_empty_level": {"over_the_film's_valence_edge_eV": 2.35, "share_on_the_guest": 0.2}, "film's_strain_energy_eV": 1.6, "atoms_within_3.6_Å_of_the_guest_xyz": "H -1.39 -0.27 -1.66; H -2.30 0.62 0.53; H -0.30 1.71 1.76; H 1.40 1.44 1.57; C 1.68 -1.96 0.44; Si -1.40 -2.06 0.98; H -0.10 -0.95 2.66; N 0.72 -0.35 2.74; Si 2.24 -1.43 -1.15; H 1.35 2.40 -1.35; H -1.71 1.12 2.51; C -3.15 0.80 -0.13; Si 2.03 -1.34 2.17; H -3.23 -0.01 -0.83; Si -1.12 -0.35 -3.12; C -0.89 1.82 2.67; N 0.59 -0.12 -3.40; C 3.24 0.08 -1.33"}, "highest_top": {"distance_from_the_lowest_site_Å": 8.9, "film's_bonds_changed_since_then": {"made": {"Si–N": 1, "Si–C": 1}}, "neighbours_Å": "H 2.33, N 2.48, N 2.55", "guest's_Bader_charge_e": 0.33, "cell's_moment_μB": 0, "highest_filled_level": {"over_the_film's_valence_edge_eV": 2.27, "share_on_the_guest": 0.37}, "film's_strain_energy_eV": 1.44, "atoms_within_3.6_Å_of_the_guest_xyz": "H 1.24 -1.48 -1.31; H 0.57 -1.48 1.79; N -2.21 0.92 -0.65; H -2.18 1.26 0.32; N 1.34 0.94 -1.95; H 2.13 0.90 -1.30; H 2.68 0.32 1.53; N 1.98 -1.50 -2.02; Si 0.76 -2.95 1.62"}, "hops": [{"top_eV": 2.24, "neighbours_at_the_top_Å": "H 2.32, Si 2.49, C 2.59, N 2.60, Si 2.62", "next_site_eV": 1.62, "neighbours_there_Å": "N 2.33, H 2.35, Si 2.65", "guest_moves_Å": 2.6, "film's_largest_move_Å": 1.6, "lesser_sites_passed": 1}, {"top_eV": 2.12, "neighbours_at_the_top_Å": "H 2.21, N 2.24, H 2.31", "next_site_eV": 1.38, "neighbours_there_Å": "N 2.29, C 2.48", "guest_moves_Å": 3.9, "film's_largest_move_Å": 0.9, "lesser_sites_passed": 2}, {"top_eV": 2.1, "neighbours_at_the_top_Å": "H 2.30, N 2.49", "next_site_eV": 2.03, "neighbours_there_Å": "N 2.43, N 2.45", "guest_moves_Å": 2.7, "film's_largest_move_Å": 0.9, "lesser_sites_passed": 1}, {"top_eV": 2.24, "neighbours_at_the_top_Å": "H 2.37, N 2.47", "next_site_eV": 1.37, "neighbours_there_Å": "H 1.87, Si 2.76", "guest_moves_Å": 2.4, "film's_largest_move_Å": 2.1, "lesser_sites_passed": 2}, {"top_eV": 1.78, "neighbours_at_the_top_Å": "H 1.87, Si 2.77", "next_site_eV": 1.19, "neighbours_there_Å": "H 1.86, Si 2.77", "guest_moves_Å": 0.7, "film's_largest_move_Å": 3.0, "lesser_sites_passed": 1}, {"top_eV": 2.76, "neighbours_at_the_top_Å": "H 2.33, N 2.48, N 2.55", "next_site_eV": 2.0, "neighbours_there_Å": "N 2.37, Si 2.56, N 2.59", "guest_moves_Å": 2.9, "film's_largest_move_Å": 2.3, "lesser_sites_passed": 1}], "film's_bonds_changed_at_the_end": {"broken": {"Si–N": 1}, "made": {"Si–N": 1, "Si–C": 1}}, "lasting_change_in_the_film_eV": 0.0}}}, "doubts": ["Some of these results are doubtful; see the notes after them."], "notes_on_the_results": {"doubts": ["At the lowest site in cell 1, the guest binds to or undoes a flaw of the cell's own (C with 5 bonds), which may hold some of the charge, and may be rarer in a real film.", "In cell 1 the guest leaves the film damaged, so a lower way probably exists, which may be a collective one.", "At the lowest site in cell 2, the guest binds to or undoes a flaw of the cell's own (N with 4 bonds), which may hold some of the charge, and may be rarer in a real film."]}, "run_times": ["further relaxations at one charge, in r²SCAN at the searches' cutoff, in our DFT code, 2 runs (133 atoms): 68 to 70 s each on one H100.", "a stretch of the search for hops, in r²SCAN at the searches' cutoff, in our DFT code, 4 runs (133 atoms): 312 to 1,194 s each on one H100.", "searches for saddles and their ends with a learned potential, and not DFT, 4 runs (133 atoms): 108 to 236 s each on one shared H100.", "saddles from proposed paths, in r²SCAN at the searches' cutoff, in our DFT code, 2 runs (133 atoms): 105 to 110 s each on one H100.", "single points in r²SCAN, with the search for lower states, in our DFT code, 7 runs (132 to 133 atoms): 108 to 971 s each on 8 vCPUs (AMD EPYC 9755).", "single points in r²SCAN, then r²SCAN+rVV10, then PBEsol, with the search for lower states, in our DFT code, 5 runs (133 atoms): 161 to 383 s each on 8 vCPUs (AMD EPYC 9755).", "single points in HSE06, then DD-PBE0, with the search for lower states, in our DFT code, 5 runs (133 atoms): 28 to 33 s each on one H100.", "relaxations of the film with the guest taken out, in r²SCAN at the searches' cutoff, in our DFT code, 2 runs (132 atoms): 344 to 541 s each on 4 vCPUs (AMD EPYC 9755).", "bands that could complete a lower chain, in r²SCAN at the searches' cutoff, in our DFT code (133 atoms): 54 s on one H100."]}